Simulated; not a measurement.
{"film": "MoSi2", "face": "tetragonal MoSi₂(112)", "precursor": "MoF6", "co_reactants": ["SiHCl3", "H2"], "about": "A calculated cycle of thermal atomic layer deposition (ALD), in growth on one face of the film itself, so it says nothing of nucleation on another material. Its values are calculated, and use a measurement only where they say so. The precursor and the process may never have been tried, and volatility wasn't calculated. * marks an adsorbed species, (g) a gas and (s) a solid. Formulas show which atoms are joined, and no multiple bonds.", "caveat": "In rev-vdW-DF2's tests of this slab with Cl, CO and an adatom, a finer k-mesh than the energies' moved an energy of adsorption by up to 0.02 eV (1.8%), a wider cell (where the site was the same) by 0.03 eV (2.3%), and more held layers by 0.09 eV (7.4%), where the percentages are of those energies' mean size. Its outer atoms shift off their symmetric places, in patterns that lie within 0.02 eV a cell of one another. The film is taken to be this form of the crystal, though it may grow in another, or be amorphous.", "series": ["Thermal ALD on tetragonal MoSi₂(112) with SiHCl3 and then H2, in which the metal's precursor changes", "Thermal ALD on tetragonal MoSi₂(112) from MoF6, in which the co-reactant changes", "Thermal ALD from MoF6 and SiHCl3 and then H2, in which the film or its face changes"], "conditions": "MoF6 at 10 Pa for 2 s, then SiHCl3 at 100 Pa for 10 s, then H2 at 100 Pa for 10 s, each followed by 5 s in vacuum.", "method": {"slab": "The slab was cut from the crystal at rev-vdW-DF2's lattice (a = 3.215, c = 7.867 Å), and is 8.3 Å thick, with its lowest 57% of atoms held and Si outermost. In rev-vdW-DF2 it had the lowest surface energy of 19 endings of 9 low-index faces that aren't polar, each in its smallest cell, at chemical potentials midway between those of the film's equilibria with its two neighbouring solids.", "dft": "Plane-wave PAW DFT in our DFT code. Each adsorbed fragment and each step was calculated alone on a slab about 11 to 14 Å wide. Learned potentials proposed poses and paths, and rev-vdW-DF2 gave the structures and the adsorbates' harmonic vibrations. r²SCAN+rVV10, optB88-vdW and RPBE are single points on those. optB88-vdW is close kin to rev-vdW-DF2, so their agreement shows little. RPBE has no dispersion, and can leave a molecule unbound on those structures, which acts as a false barrier to its landing, so its kinetics means little for bulky precursors.", "network": "The steps were listed by rule: the loss of each ligand, the scissions of small fragments, chosen transfers of H and of ligands, and the ways to volatile products. A step outside that list may be faster. A metal complex or silane that any of our cycles doses is taken only in the pose in which it lands, even where a step makes it on the face. Some have a form that is lower by 0.2 to about 2 eV, so such a step can be far too slow.", "rates": "Harmonic transition-state theory, on the adsorbates' own modes less a saddle's lowest, with those under 50 cm⁻¹ raised to that, and ideal gases with their full entropy. There's no tunnelling, and equivalent paths count once. Diffusion and a molecule's landing in its adsorbed state are assumed to have no barrier. An atom joins or leaves a solid, with no barrier, as a bare adatom. On a flat face a lone one usually lies well above the solid, so the last ligand may leave more easily at a real step or island. A metal atom can also do so with one of the face's O, as at a kink, and in a further run with one halogen. Either can give etching, which may or may not be real. Where DFT's layers of a compound film's own elements, or of Al or Zn, gather into islands, atoms also pass straight between those and the solids, which can speed etching as well as growth, though a step's values are a lone adatom's. Other atoms first have to leave theirs.", "simulation": "Our own mean-field rate equations, with 15 sites a nm² and nothing fitted to measurements, ran from the clean face for up to 100 cycles. Residues can go on building up for thousands, so even a growth that isn't marked as still changing may later fall, or stop. By-products never return, one with a metal, Si or B but no C or H leaves no faster than its vapour pressure in that functional allows (where it isn't also a reactant, and the calculated solids and 100 Pa of O2 can make it up; RPBE's is often many powers of ten above the others', and can give false etching), and the face keeps its structure. In a cycle, residues stay on top and block the face, and a solid that their chemical potentials favour is only noted. The precursor was also run by itself, on the steps that all its cycles on this face share, and once more with its metal's carbides, nitrides, oxides and phosphides free to grow and one atomic layer of the film within reach. Any carbon of its own can also become graphite, with no barrier, in a third such run, and in no other. In those three its own O, and its N except on a nitride, are crowded as its other fragments are. No other solid has a surface of its own, so the model can miss the growth of an oxide that ends a real window. The cycles ended sooner only where they repeated exactly, or were very slow to integrate. Any others are marked as still changing if their deposit varied by over 5% plus 0.005 atoms a nm² in the last 30, unless they swing. A swing's mean can depend on the time steps. The metal and each calculated compound of the film's two elements can grow, with no barrier to nucleation or to mixing, though a bare metal atom reaches a compound only through its pure solid, and one atomic layer of the earlier film can react in each cycle, or in the whole of a reactant's run by itself. Many windows rest on that depth. Si or B that nothing takes up stays adsorbed, so its dose limits itself by assumption. Bare foreign adatoms that are under 1e-20 a site name no solid, unless the face also holds islands of them, or bare carbon chains.", "crowding": "A fragment's binding weakens as in DFT's layers of it, or of one with the same two or more atoms other than H, and steeply beyond the densest, which a small cell can make too sharp for a large ligand. Any other, and NH3, is raised by the layer's spreading pressure times its van der Waals footprint, and if it's volatile by at most its binding. Any attraction in DFT's layers is left out, unless single atoms gather into islands. A gas with a calculated vapour pressure counts as volatile above 1e-4 Pa, a sharp switch that can itself start or stop the growth. Only this cycle's own layers lend their curves, so another cycle on this face may crowd the same fragment differently. A molecule that may lie on top of the layer takes almost no room, so one that evaporates slowly can pile up past a layer. A metal complex's saddle is raised as its reactants are, and any other by the mean of its two sides. There are no hydrogen bonds between unlike species, so NH3 and H2O are hindered too much. In 5678 of our rev-vdW-DF2 calculations of a fragment or a saddle in a layer of another, made after this rule was chosen, the mean rise was 0.52 eV, and 0.80 eV by this rule, whose mean error was 0.50 eV (77% of the rises' mean size). 40% of those layers were of O, CO, Cl or F, and 75% on pure metals. A full layer can jam, since a step's products need their whole size in it, which can give a false lack of growth. Growth can be very sensitive to those sizes: making one residue 7% smaller cut one cycle's a hundredfold, and giving fragments that differ only in H their own sizes, in place of one, moved some onsets by over 200 K, in several functionals alike. The model also assumes that H crowds only H, that bare metal atoms crowd only each other, that a co-reactant's own O, N, halogen, Si, B, Al or Zn species crowd only each other (but for O beside a halide or oxide precursor), and that all the rest crowd each other. In DFT's layers those groups do crowd each other. The assumption stands in for a real layer's defects and for reactions on top of it, so the groups' amounts can add up to more than a real face holds. One further run has a single group."}, "checks_against_measurements": ["This model missed our pass mark against published processes (70% of each outcome right, and temperatures within 50 K, better than guessing their median and 75% in order). So did an earlier version, whose cases guided its changes. It ran at its own doses, on flat faces, and is fitted to no case, but wasn't built blind to any. Growth counted, self-limited or not, at any temperature that the paper tried, unless one foreign solid stayed favoured. The figures are rev-vdW-DF2's. Its new cases are too few for a pass. Of 6 processes that grew the metal, it grew it in 3, but all of those are just old cases with one more dose. In 6 that grew an oxide or a nitride, it grew no metal, but nothing else either. For 7 precursors, its temperatures of decomposition were a mean 219 K from the published ones (42% of the absolute temperature; +162 K with its sign), or 120 K (23%; +40 K) if their carbon can become graphite, against 85 K for guessing their median. Many of the published ones are only upper bounds, and one is disputed. On the old cases, which are no test of the changes, it grew the metal in 19 of the 24 that did (RPBE in 4, and rev-vdW-DF2 in 2 if every adsorbate crowds every other), and wrongly in 3 of the 11 that didn't. It was off by 78 K (16%; +58 K) in 18 lowest reported temperatures of growth, against 47 K for guessing, and by 267 K (50%; +255 K) in 8 of decomposition, or 126 K (24%; +37 K) with graphite, against 86 K. Temperatures outside 50 to 650 °C count as those ends, and without graphite 9 of the 15 precursors didn't decompose below 650 °C. Most of the processes that grew the metal burn the ligands of Ru, Rh or Ir, and none confirms the model's growth from a chloride, or of a silicide or an aluminide.", "Against the tabulated enthalpies of 26 whole reactions of 12 precursors (halides, carbonyls and RuO₄), for each molecule of precursor, the mean absolute error was 1.57 eV (47% of the mean size) in rev-vdW-DF2, 1.59 (47%) in r²SCAN+rVV10, 1.94 (57%) in optB88-vdW and 1.76 (52%) in RPBE. Every one was too far uphill in every method, so the methods' spread doesn't show this error. VASP repeated three of them in all but RPBE, and was a further 0.05 to 0.36 eV uphill (2% to 13% of the error). In rev-vdW-DF2, 93 differences between them of over 0.3 eV (5.1 on average) were 15% off, and 95% had the right sign. So rev-vdW-DF2 missed our pass mark (0.5 eV and 15%). For 3 that burn two precursors' ligands, the mean absolute error was 5.53 eV (8.9% of the mean size) in rev-vdW-DF2, 4.46 (7.1%) in r²SCAN+rVV10, 5.67 (9.1%) in optB88-vdW and 4.88 (7.8%) in RPBE. So rev-vdW-DF2 missed our pass mark (the same).", "Against 15 barriers of small molecules on Ru, Rh, Ir and NiAl, derived from measurements (three are those of functionals that match molecular beams, one of them RPBE), the mean absolute error was 0.41 eV (46% of the mean size) in rev-vdW-DF2, 0.50 (55%) in r²SCAN+rVV10, 0.35 (39%) in optB88-vdW and 0.16 (18%) in RPBE. On average rev-vdW-DF2 put the 7 from the gas 0.56 eV (77%) too low, the 5 splittings on the surface 0.29 eV (31%) too low and the 3 recombinations 0.28 eV (22%) too high. In rev-vdW-DF2, 29 differences between them of over 0.2 eV (0.87 on average) were 58% off, and 86% had the right sign. So rev-vdW-DF2 missed our pass mark (0.2 eV and 25%, with differences under 50% off and 85% right in sign). RPBE met it. Trends between faces are barely tested. No measured case had a halogen, a precursor or a large ligand, or was on Mo or a silicide.", "Against 9 binding energies of H, O and small molecules on Ru, Rh and Ir, derived from measurements, the mean absolute error was 0.33 eV (29% of the mean size) in rev-vdW-DF2, 0.49 (43%) in r²SCAN+rVV10, 0.33 (29%) in optB88-vdW and 0.29 (25%) in RPBE. In rev-vdW-DF2, all of them were too strong. RPBE's error is mostly that of NH₃ and two alkanes, which it binds too weakly or not at all. In rev-vdW-DF2, 7 differences between them of over 0.2 eV (0.61 on average) were 25% off, and 100% had the right sign. So rev-vdW-DF2 missed our pass mark (0.2 eV and 25%, with differences under 50% off and 85% right in sign). Trends between faces are barely tested. No measured case had a halogen, a precursor or a large ligand, or was on Mo or a compound."], "this_network": {"fragments": 50, "steps": {"with a saddle": 60, "with no saddle on their lowest proposed path": 4, "with an estimated top": 5, "dropped, since a fragment of theirs falls apart by itself": 2}, "layers": 9}, "how_steps_are_given": "Each functional's list is the reaction energy and the barrier (electronic, in eV), and log10 of the rate constant per second at 200, 300 and 400 °C. All are for the bare face, and count from reactants that lie apart, so crowding changes them. A rate is the constant times each reactant's coverage, and a landing's is for one site at its dose's pressure. The bonds and the prefactor are rev-vdW-DF2's, and the prefactor goes with the electronic barrier at 300 °C. The lists of fastest steps rank only scissions, chosen transfers and desorption, and not additions or most other reverse steps, which may be faster.", "cycle": {"simulation": "rev-vdW-DF2's at 425 °C", "outcome": "self-limited growth, off the film's composition", "its last cycle's balance for each Mo atom, to two figures, without traces but with side reactions, which an endless supply of gas can make huge": "18 MoF6(g) + 2.1 SiHCl3(g) + 9.7 H2(g) → Mo(s) + 17 MoF5(g) + 0.38 MoF4(g) + 2.1 SiF4(g) + 6.2 HCl(g) + 15 HF(g)", "route": "One closed route along that cycle's net flows, for one unit of Mo. Others run beside it, so its net reaction needn't be the balance. On balance this route takes up no SiHCl3.", "net": {"reaction": "MoF6(g) + 3 H2(g) → Mo(s) + 6 HF(g)", "electronic energy, and free energy at 200, 300 and 400 °C with each gas at 1 bar, in eV": {"rev-vdW-DF2": [1.44, 0.23, -0.1, -0.42], "r²SCAN+rVV10": [1.54, 0.34, 0.01, -0.31], "optB88-vdW": [1.88, 0.67, 0.34, 0.02], "RPBE": [1.14, -0.07, -0.39, -0.71]}, "agreement": "The functionals disagree on the sign at 300 °C, where they differ by up to 0.73 eV, or 348% of its mean size.", "by_other_methods": {"about": "Enthalpy at 298 K, partly from measurement. The gases and the solid's free atoms are in each method, in Gaussians, with rev-vdW-DF2's vibrations. The atoms condense by their elements' measured enthalpies of sublimation (CRC Handbook, 2000), and a compound forms from its elements in rev-vdW-DF2. It has no spin–orbit coupling, whose lowering of a heavy atom would put deposition further downhill. No rate or simulation uses it. Against the tabulated enthalpies of 12 reductions of gaseous halides and oxides by H₂, the mean absolute error was 0.46 eV (20% of the mean size) in ωB97M-V, 0.55 (23%) in ωB97M(2) and 0.35 (15%) in CCSD(T). So ωB97M-V missed our pass mark (0.5 eV and 15%). On the 26 reactions by which the slabs' methods were checked, the mean absolute error was 0.72 eV (21% of the mean size) in ωB97M-V, 0.85 (25%) in ωB97M(2) and 0.32 (9.4%) in CCSD(T). On the 3 that burn ligands, the mean absolute error was 1.68 eV (2.7% of the mean size) in ωB97M-V, 1.68 (2.7%) in ωB97M(2) and 0.32 (2.1%) in CCSD(T) (on the 1 that gave a value). No scored case had Rh or Ir.", "enthalpy_at_25_°C_eV": {"CCSD(T)": -1.06, "ωB97M-V": -0.62, "ωB97M(2)": -0.22}}}, "doses": [{"dose": "MoF6", "sum": "MoF6(g) → Mo(s) + 6 F*", "steps": [{"step": "MoF6(g) → MoF6*", "rev-vdW-DF2": [-2.46, 0.0, 3.7, 3.7, 3.7], "r²SCAN+rVV10": [-3.16, 0.0, 3.7, 3.7, 3.7], "optB88-vdW": [-2.69, 0.0, 3.7, 3.7, 3.7], "RPBE": [-1.92, 0.0, 3.7, 3.7, 3.7]}, {"step": "MoF6* → MoF5* + F*", "rev-vdW-DF2": [-1.19, 9.2, 9.8, 10.2], "r²SCAN+rVV10": [-1.44, 0.43, 8.1, 8.9, 9.5], "optB88-vdW": [-1.14, 0.35, 9.0, 9.6, 10.1], "RPBE": [-0.88, 0.4, 8.5, 9.2, 9.7], "bonds_at_the_saddle": "Mo–F 3.31 Å", "log10_prefactor": 12.7}, {"step": "MoF5* → MoF4* + F*", "note": "In DFT further bonds parted beyond its top.", "rev-vdW-DF2": [-0.96, 0.16, 10.9, 11.2, 11.4], "r²SCAN+rVV10": [-0.97, 0.27, 9.8, 10.3, 10.6], "optB88-vdW": [-0.94, 0.16, 10.9, 11.2, 11.4], "RPBE": [-1.08, 0.19, 10.5, 10.9, 11.1], "bonds_at_the_saddle": "Mo–F 2.96 Å", "log10_prefactor": 12.6}, {"step": "MoF4* → MoF3* + F*", "rev-vdW-DF2": [-1.14, 0.09, 11.4, 11.6, 11.7], "r²SCAN+rVV10": [-0.86, 0.23, 9.9, 10.3, 10.6], "optB88-vdW": [-1.03, 0.1, 11.3, 11.5, 11.6], "RPBE": [-1.03, 0.24, 9.8, 10.3, 10.6], "bonds_at_the_saddle": "Mo–F 2.27 Å", "log10_prefactor": 12.3}, {"step": "MoF3* → MoF2* + F*", "note": "In DFT further bonds parted beyond its top.", "rev-vdW-DF2": [-0.35, 0.06, 12.3, 12.5, 12.5], "r²SCAN+rVV10": [-0.31, 0.1, 12.0, 12.1, 12.3], "optB88-vdW": [-0.5, 0.04, 12.5, 12.6, 12.7], "RPBE": [-0.39, 0.02, 12.8, 12.8, 12.8], "bonds_at_the_saddle": "Mo–F 2.65 Å", "log10_prefactor": 13.0}, {"step": "MoF2* → MoF* + F*", "note": "Its lowest proposed path had no saddle. Any further barrier is the height of a pose on that path over the lowest one.", "rev-vdW-DF2": [-2.16, 0.0, 13.0, 13.1, 13.1], "r²SCAN+rVV10": [-2.35, 0.0, 13.0, 13.1, 13.1], "optB88-vdW": [-2.0, 0.0, 13.0, 13.1, 13.1], "RPBE": [-2.42, 0.0, 13.0, 13.1, 13.1], "log10_prefactor": 13.1}, {"step": "MoF* → Mo* + F*", "rev-vdW-DF2": [0.08, 0.64, 5.5, 6.7, 7.5], "r²SCAN+rVV10": [0.02, 0.63, 5.7, 6.8, 7.6], "optB88-vdW": [0.08, 0.65, 5.4, 6.6, 7.4], "RPBE": [0.11, 0.72, 4.7, 6.0, 6.9], "bonds_at_the_saddle": "Mo–F 2.05 Å", "log10_prefactor": 12.3}, {"step": "Mo* → Mo(s)", "reaction_energy_eV": {"rev-vdW-DF2": -0.7, "r²SCAN+rVV10": -0.64, "optB88-vdW": -0.71, "RPBE": -0.48}}]}, {"dose": "H2", "sum": "3 H2(g) + 6 F* → 6 HF(g)", "steps": [{"step": "H2(g) → H2*", "times": "3", "rev-vdW-DF2": [-0.06, 0.0, 5.8, 5.7, 5.7], "r²SCAN+rVV10": [-0.06, 0.0, 5.8, 5.7, 5.7], "optB88-vdW": [-0.08, 0.0, 5.8, 5.7, 5.7], "RPBE": [0.02, 0.02, 5.8, 5.7, 5.7]}, {"step": "H2* → 2 H*", "times": "3", "rev-vdW-DF2": [-0.98, 0.7, 3.0, 4.2, 4.9], "r²SCAN+rVV10": [-1.19, 0.66, 3.4, 4.5, 5.2], "optB88-vdW": [-1.0, 0.76, 2.4, 3.6, 4.5], "RPBE": [-0.97, 0.78, 2.2, 3.4, 4.3], "bonds_at_the_saddle": "H–H 0.95 Å", "log10_prefactor": 10.3}, {"step": "F* + H* → HF*", "times": "6", "rev-vdW-DF2": [1.98, 2.33, -10.9, -6.7, -3.8], "r²SCAN+rVV10": [2.2, 2.53, -13.1, -8.5, -5.3], "optB88-vdW": [2.05, 2.44, -12.1, -7.7, -4.6], "RPBE": [1.92, 2.41, -11.8, -7.4, -4.4], "bonds_at_the_saddle": "F–H 1.13 Å", "log10_prefactor": 13.7}, {"step": "HF* → HF(g)", "times": "6", "rev-vdW-DF2": [0.26, 0.26, 11.4, 11.7, 12.0], "r²SCAN+rVV10": [0.3, 0.3, 10.9, 11.3, 11.6], "optB88-vdW": [0.28, 0.28, 11.2, 11.5, 11.8], "RPBE": [0.09, 0.09, 13.0, 13.1, 13.1], "log10_prefactor": 14.0}]}]}, "competing_reactions": {"fastest_steps_of_each_reactant_and_ligand": {"MoF6*": [{"step": "MoF6* → MoF5* + F*", "values": "as above"}, {"step": "MoF6* + SiCl3* → MoF5* + SiCl3F*", "note": "Its top isn't a converged saddle, but is held where a learned potential's was. In DFT further bonds parted beyond its top.", "rev-vdW-DF2": [0.02, 0.53, 5.3, 6.3, 7.0], "r²SCAN+rVV10": [-0.15, 0.53, 5.3, 6.3, 7.0], "optB88-vdW": [0.07, 0.64, 4.1, 5.3, 6.1], "RPBE": [0.28, 1.29, -2.8, -0.4, 1.3], "log10_prefactor": 10.9}, {"step": "MoF6* → MoF6(g)", "rev-vdW-DF2": [2.46, 2.46, -10.7, -6.3, -3.2], "r²SCAN+rVV10": [3.16, 3.16, -18.1, -12.4, -8.4], "optB88-vdW": [2.69, 2.69, -13.1, -8.3, -4.9], "RPBE": [1.92, 1.92, -4.9, -1.5, 0.8], "log10_prefactor": 15.3}], "SiHCl3*": [{"step": "SiHCl3* → SiHCl3(g)", "rev-vdW-DF2": [0.4, 0.4, 12.3, 12.8, 13.1], "r²SCAN+rVV10": [0.41, 0.41, 12.2, 12.7, 13.1], "optB88-vdW": [0.5, 0.5, 11.2, 11.9, 12.4], "RPBE": [-0.22, 0.0, 13.0, 13.1, 13.1], "log10_prefactor": 16.3}, {"step": "SiHCl3* → SiCl3* + H*", "rev-vdW-DF2": [-1.22, 0.5, 7.3, 8.1, 8.7], "r²SCAN+rVV10": [-1.36, 0.59, 6.3, 7.3, 8.0], "optB88-vdW": [-1.21, 0.55, 6.8, 7.7, 8.3], "RPBE": [-1.19, 0.67, 5.4, 6.6, 7.4], "bonds_at_the_saddle": "Si–H 1.60 Å", "log10_prefactor": 12.5}, {"step": "SiHCl3* → SiHCl2* + Cl*", "rev-vdW-DF2": [-1.3, 0.56, 6.7, 7.7, 8.3], "r²SCAN+rVV10": [-1.4, 0.69, 5.3, 6.5, 7.4], "optB88-vdW": [-1.29, 0.65, 5.8, 6.9, 7.7], "RPBE": [-1.25, 0.81, 4.0, 5.5, 6.5], "bonds_at_the_saddle": "Cl–Si 2.26 Å", "log10_prefactor": 12.6}], "H2*": [{"step": "H2* → H2(g)", "rev-vdW-DF2": [0.06, 0.06, 11.5, 11.4, 11.4], "r²SCAN+rVV10": [0.06, 0.06, 11.5, 11.5, 11.4], "optB88-vdW": [0.08, 0.08, 11.3, 11.3, 11.2], "RPBE": [-0.02, 0.0, 12.3, 12.1, 12.0], "log10_prefactor": 12.0}, {"step": "H2* → 2 H*", "values": "as above"}, {"step": "H2* + F* → HF* + H*", "rev-vdW-DF2": [1.0, 1.67, -8.0, -5.0, -2.9], "r²SCAN+rVV10": [1.0, 1.72, -8.5, -5.4, -3.3], "optB88-vdW": [1.06, 1.75, -8.8, -5.7, -3.5], "RPBE": [0.95, 1.78, -9.2, -6.0, -3.8], "bonds_at_the_saddle": "H–H 0.99 Å, H–F 1.23 Å", "log10_prefactor": 9.7}]}, "the_precursor_alone": {"about": "One dose and purge of the precursor on the clean face at 400 °C, in rev-vdW-DF2's simulation.", "gases_given_off_less_taken_up_per_nm2": {"MoF6(g)": -42, "MoF5(g)": 38, "SiF4(g)": 10, "MoF4(g)": 0.79}, "left_on_each_nm2": {"F*": 19}, "one_of_its_routes": "MoF6(g) → MoF5(g) + F*", "steps": [{"step": "MoF6(g) → MoF6*", "values": "as above"}, {"step": "MoF6* → MoF5* + F*", "values": "as above"}, {"step": "MoF5* → MoF5(g)", "rev-vdW-DF2": [2.75, 2.75, -10.2, -5.3, -1.9], "r²SCAN+rVV10": [3.41, 3.41, -17.3, -11.1, -6.8], "optB88-vdW": [2.87, 2.87, -11.5, -6.4, -2.8], "RPBE": [1.73, 1.73, 0.6, 3.7, 5.8], "log10_prefactor": 18.9}]}, "by_thermodynamics": {"about": "Each reactant's most favourable overall reaction by itself or with the film, whatever its rate, among the calculated solids and this network's gases, by rev-vdW-DF2's free energy at 300 °C.", "MoF6": {"reaction": "3/2 MoSi2(s) + MoF6(g) → 1/2 Mo5Si3(s) + 3/2 SiF4(g)", "electronic energy, and free energy at 200, 300 and 400 °C with each gas at 1 bar, in eV": {"rev-vdW-DF2": [-5.4, -5.75, -5.83, -5.9], "r²SCAN+rVV10": [-5.92, -6.27, -6.35, -6.42], "optB88-vdW": [-5.6, -5.95, -6.03, -6.1], "RPBE": [-5.25, -5.61, -5.68, -5.76]}, "agreement": "The functionals agree on the sign at 300 °C, where they differ by up to 0.67 eV, or 11% of its mean size."}, "SiHCl3": {"reaction": "SiHCl3(g) → 1/4 Si(s) + 3/4 SiCl4(g) + 1/2 H2(g)", "electronic energy, and free energy at 200, 300 and 400 °C with each gas at 1 bar, in eV": {"rev-vdW-DF2": [-0.01, -0.08, -0.09, -0.1], "r²SCAN+rVV10": [0.0, -0.07, -0.08, -0.09], "optB88-vdW": [0.0, -0.06, -0.07, -0.09], "RPBE": [0.08, 0.01, 0.0, -0.01]}, "agreement": "The functionals disagree on the sign at 300 °C, where they differ by up to 0.09 eV."}, "H2": "none"}, "decomposition_in_the_gas": {"method": "Single points in Gaussian bases in our DFT code, on PBE0-D3(BJ) structures, for the single steps that a search with the learned potential OrbMol-v2 found likeliest. Saddles have transition-state theory's rates, and bonds that break without one a ceiling, from rejoining at every collision. The rates are for 10 Pa of the vapour in 100 Pa of N2, and are forward ones alone, so less is lost where the products rejoin. Surfaces, chains and routes of several steps aren't counted, and can be far faster. Against 5 measured rates of silanes' and aluminium alkyls' eliminations at high pressure, the rates were off by a mean factor of 18.1 in ωB97M-V, 19.8 in PBE0-D3(BJ) and 86.0 in r²SCAN-D4. As free-energy barriers, in ωB97M-V, 8 differences between them of over 0.2 eV (0.68 on average) were 29% off, and 100% had the right sign. So ωB97M-V missed our pass mark (tenfold, with differences under 50% off and 85% right in sign). No transition metal's rate was checked, nor the slowing at low pressure. These rates aren't in the simulation.", "MoF6": {"fastest_at_400_°C": "MoF6 → MoF5 + F", "log10 of a ceiling on the calculated channels' forward rate per second at 200, 300 and 400 °C": {"ωB97M-V": [-19.4, -12.8, -8.2], "PBE0-D3(BJ)": [-20.0, -13.2, -8.6], "r²SCAN-D4": [-26.0, -18.2, -12.8], "ωB97M(2)": [-21.4, -14.5, -9.6], "CCSD(T)": [-19.9, -13.2, -8.6]}}, "SiHCl3": {"fastest_at_400_°C": "SiHCl3 → SiCl2 + HCl", "log10 of the calculated channels' forward rate per second at 200, 300 and 400 °C": {"ωB97M-V": [-18.0, -12.5, -8.6], "PBE0-D3(BJ)": [-16.2, -11.0, -7.4], "r²SCAN-D4": [-15.6, -10.5, -7.0], "ωB97M(2)": [-18.8, -13.1, -9.2], "CCSD(T)": [-18.4, -12.8, -8.9]}}, "H2": {"fastest_at_400_°C": "H2 → 2 H", "log10 of a ceiling on the calculated channels' forward rate per second at 200, 300 and 400 °C": {"ωB97M-V": [-39.8, -31.6, -25.8], "PBE0-D3(BJ)": [-38.0, -30.1, -24.5], "r²SCAN-D4": [-39.4, -31.3, -25.6], "ωB97M(2)": [-39.8, -31.6, -25.8], "CCSD(T)": [-40.2, -31.9, -26.1]}}}}, "simulated_growth": {"about": "Simulated every 25 °C. Growth is the metal's atoms a nm² in the last cycle, and counts from 0.15. It's unlimited, as in chemical vapour deposition, if it's over 30 or if a dose of the precursor by itself still deposits over a quarter as much after 200 to 1,900 s of it, on the shared steps, which lack any traps or routes that this cycle's add. That deposit may then still be changing, by tenfold or more. What one reactant deposits otherwise is named at about that share, and etching is a net loss of the metal. Such rates assume an endless supply of gas. Self-limited growth needn't be saturated, since the cycle may clear the residues that stop a reactant by itself. A window is where growth is self-limited, the metal's share of the deposit is within 9 at.% of the film's, the precursor doesn't go on depositing with its residues, and no foreign solid is named. One is named only if it's favoured at the end of every dose (in unlimited growth, of the precursor's), among the elements and the incomplete set of compounds, nearly all binary, that were calculated. The face also has to hold over one atom a nm² of each of its foreign elements, even if only in whole ligands, so a solid may be favoured within a window too. Of several, the one that gains most for each of its atoms is named, though another may be more stable. Where the cycles swing, and no solid passes that test in all of them, one that passes it in over half of them is named. All four functionals put every checked deposition from a halide, a carbonyl or RuO4 too far uphill, by about half of its enthalpy's mean size, so a lack of growth, or etching, may be false even where they agree.", "doubt": "At 225 to 275 °C in rev-vdW-DF2; 225 to 250 °C in optB88-vdW the cycles don't settle, but swing, and their mean is given. Such swings need the model's uniform layer, and may not be real. Near or below the simulated amounts of F*, DFT's layers rebuild the face or react, so their saturation is unsure, and a real face may go on reacting.", "rev-vdW-DF2": {"outcomes": {"50 to 400 °C": "no growth of MoSi2", "425 to 650 °C": "self-limited growth, off the film's composition"}, "°C": [100, 150, 200, 250, 300, 350, 400], "Mo in a cycle": [0, 0, -0.027, 0, 0, 0, 0.013], "Si in a cycle": [-0.031, -0.015, -0.011, -0.015, -0.01, 0, 0], "Mo from the precursor alone": [0, 0, 0, 0, 0, 0, 0], "still_changing_in_the_last_cycle": "175 to 200 °C", "where_the_film_loses_almost_only_Si,_which_can't_last": "100 and 325 °C", "where_the_layer_swings_from_cycle_to_cycle_so_that_the_last_ones'_mean_is_given": "225 to 275 °C", "at_400_°C_where_the_cycles_give_no_growth": {"left_on_each_nm2": {"F*": 16, "MoCl*": 3.3, "Cl*": 1.4, "MoCl2*": 0.069}, "most_limiting_step": "F* + H* → HF*, in the dose and purge of H2. Its barrier on the bare face is 2.33 eV. Made ten times faster both ways, it raises the growth a few cycles later from 0.013 to 0.76, the most of 30 tried that pile up no residue. Over the last 20 of 200 more cycles the mean growth is 0.76 with that haste, and 0.013 without."}}, "r²SCAN+rVV10": {"outcomes": {"50 to 150 °C": "no growth of MoSi2, with solid MoF3 favoured", "175 °C": "no growth of MoSi2", "200 to 225 °C": "no growth of MoSi2, with solid MoF3 favoured", "250 °C": "no growth of MoSi2", "275 to 325 °C": "no growth of MoSi2, with solid MoF3 favoured", "350 to 475 °C": "no growth of MoSi2", "500 to 650 °C": "self-limited growth, off the film's composition"}, "°C": [100, 150, 200, 250, 300, 350, 400], "Mo in a cycle": [0, 0, -0.0073, -0.0082, 0.014, 0, 0], "Si in a cycle": [0, -0.015, -0.018, -0.045, -0.0082, 0, 0], "Mo from the precursor alone": [0, 0, 0, 0, 0, 0, 0], "still_changing_in_the_last_cycle": "200 and 250 to 350 °C", "where_the_film_loses_almost_only_Si,_which_can't_last": "150 to 175 and 425 to 450 °C", "at_400_°C_where_the_cycles_give_no_growth": {"left_on_each_nm2": {"F*": 19, "MoCl*": 4.1, "MoCl2*": 0.69, "H*": 0.62}, "most_limiting_step": "None was confirmed. Making SiHCl3* → SiCl3* + H* ten times faster both ways raises the growth a few cycles later from -0.00053 to 0.0059, the most of 27 tried that pile up no residue, but that gain fades. Over the last 20 of 200 more cycles the mean growth is -4.1e-05 with that haste, and -9.4e-05 without. No other step was followed so long."}}, "optB88-vdW": {"outcomes": {"50 to 175 °C": "no growth of MoSi2", "200 to 325 °C": "no growth of MoSi2, with solid MoF3 favoured", "350 to 475 °C": "no growth of MoSi2", "500 to 650 °C": "self-limited growth, off the film's composition"}, "°C": [100, 150, 200, 250, 300, 350, 400], "Mo in a cycle": [0, 0, -0.011, 0, 0, 0, 0], "Si in a cycle": [-0.013, -0.0086, -0.012, -0.015, -0.044, 0, 0], "Mo from the precursor alone": [0, 0, 0, 0, 0, 0, 0], "still_changing_in_the_last_cycle": "100, 175 to 200 and 325 °C", "where_the_film_loses_almost_only_Si,_which_can't_last": "75 and 300 °C", "where_the_layer_swings_from_cycle_to_cycle_so_that_the_last_ones'_mean_is_given": "225 to 250 °C", "at_400_°C_where_the_cycles_give_no_growth": {"left_on_each_nm2": {"F*": 17, "MoCl*": 3.5, "Cl*": 1.5, "H*": 0.22}, "most_limiting_step": "F* + H* → HF*, in the dose and purge of H2. Its barrier on the bare face is 2.44 eV. Made ten times faster both ways, it raises the growth a few cycles later from 1.7e-05 to 0.082, the most of 32 tried that pile up no residue. Over the last 20 of 200 more cycles the mean growth is 0.082 with that haste, and -2.7e-06 without."}}, "RPBE": {"outcomes": {"50 to 400 °C": "no growth of MoSi2", "425 to 500 °C": "etching", "525 to 650 °C": "etching; a dose converts or removes nearly all of the main solid within reach, so the amounts may depend on that assumed depth"}, "°C": [100, 150, 200, 250, 300, 350, 400], "Mo in a cycle": [0, 0, 0, 0, 0, 0, -0.076], "Si in a cycle": [0, -0.051, 0, -0.0093, -0.018, 0, -0.15], "Mo from the precursor alone": [0, 0, 0, 0, 0, 0, 0], "still_changing_in_the_last_cycle": "100, 150 and 300 °C", "where_the_film_loses_almost_only_Si,_which_can't_last": "75, 125, 175 and 250 to 275 °C", "at_400_°C_where_the_cycles_give_no_growth": {"left_on_each_nm2": {"F*": 13, "MoCl*": 0.093, "H*": 0.069}}}, "rev-vdW-DF2, if every adsorbate crowds every other": {"50 to 275 °C": "no growth of MoSi2", "300 to 325 °C": "no growth of MoSi2, with solid MoF3 favoured", "350 to 375 °C": "no growth of MoSi2", "400 °C": "no growth of MoSi2, with solid MoF3 favoured", "425 to 625 °C": "no growth of MoSi2", "650 °C": "etching"}, "rev-vdW-DF2, if a metal atom can join or leave the film with one halogen, as at a kink": {"50 to 400 °C": "no growth of MoSi2", "425 to 650 °C": "self-limited growth, off the film's composition"}}, "one_simulated_cycle": {"about": "Cycle 11 of rev-vdW-DF2's simulation at 425 °C, on each nm². Only the largest amounts are given.", "doses": [{"dose": "MoF6", "gases_given_off_less_taken_up": {"MoF6(g)": -3.8, "MoF5(g)": 3.5, "MoF4(g)": 0.079, "HF(g)": 0.02}, "left_after_its_purge": {"F*": 19, "MoCl*": 2.5, "Cl*": 1.6}, "change_in_solids": {"Mo(s)": 0.22}}, {"dose": "SiHCl3", "gases_given_off_less_taken_up": {"SiHCl3(g)": -0.44, "SiF4(g)": 0.44, "HF(g)": 0.38, "HCl(g)": 0.032, "H2(g)": 0.012}, "left_after_its_purge": {"F*": 17, "MoCl*": 3.6, "Cl*": 1.0, "MoCl2*": 0.43}, "change_in_solids": {"Mo(s)": -1.4}}, {"dose": "H2", "gases_given_off_less_taken_up": {"HF(g)": 2.8, "H2(g)": -2.0, "HCl(g)": 1.3}, "left_after_its_purge": {"F*": 14, "MoCl*": 2.5, "Cl*": 1.6}, "change_in_solids": {"Mo(s)": 1.4}}]}, "simulated_window_up_to_400_°C": {"rev-vdW-DF2": "none", "r²SCAN+rVV10": "none", "optB88-vdW": "none", "RPBE": "none", "agreement": "No functional has one.", "rev-vdW-DF2, if every adsorbate crowds every other": "none", "rev-vdW-DF2, if a metal atom can join or leave the film with one halogen, as at a kink": "none"}}